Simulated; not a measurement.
{"step": "TiBr4* → TiBr3* + Br*", "covered_by": "Br*, 12 in the cell, or 8.8 a nm²", "face": "C54-TiSi₂(111)", "about": "Part of a network of reactions for the thermal atomic layer deposition of TiSi2 on itself. The slab was cut from the crystal at rev-vdW-DF2's lattice (a = 4.805, b = 8.267, c = 8.541 Å), and is 6.9 Å thick, with its lowest 42% of atoms held and Si outermost. In rev-vdW-DF2 it had the lowest surface energy of 26 endings of 9 low-index faces that aren't polar, each in its smallest cell, at chemical potentials midway between those of the film's equilibria with its two neighbouring solids. In rev-vdW-DF2's tests of this slab with Cl, CO and an adatom, a finer k-mesh than the energies' moved an energy of adsorption by up to 0.01 eV (1.1%), a wider cell (where the site was the same) by 0.006 eV (0.5%), and more held layers by 0.04 eV (3.5%), where the percentages are of those energies' mean size. The film is taken to be this form of the crystal, though it may grow in another, or be amorphous.", "method": "Plane-wave PAW DFT in our DFT code. rev-vdW-DF2 made the structures and vibrations, from starts that learned potentials proposed, and r²SCAN+rVV10, optB88-vdW and RPBE are single points on those structures. optB88-vdW is close kin to rev-vdW-DF2, so their agreement shows little. RPBE has no dispersion, so it binds large fragments too weakly, to the slab and to each other. A star marks what is adsorbed. Energies are electronic, with no zero-point energy unless they say so. PET-MAD ran with D3 dispersion. The slab is Ti24Si48, with its lowest 30 atoms held, in a cell of 1.36 nm² by 27.5 Å, with a dipole correction. Its k-mesh is 2×2 shifted for structures and 3×3 for energies, which are extrapolated from a Gaussian smearing of 0.2 eV. Each energy had a search for lower electronic states. rev-vdW-DF2's also tested for a magnet, and the other methods have spin only where it found one. In a bond or a structure the slab's atoms are marked (s) and the layer's (l), and z is from the slab's highest atom under the layer alone. Atoms count as bonded within 1.22 times the sum of their covalent radii plus 0.1 Å, and hollows of different stacking aren't told apart. Wavenumbers are with the slab held still, so by the reduced mass the stretch of a bond to one of its atoms is too low, by up to about half where that atom is much the lighter. The layer is held still too, so the stretch of a heavy atom's bond to one of its light atoms can be several times too low. The layer's copies are spectators, and whatever the equation names is added to them. Every structure has that same count, which stay whole on the slab but are arranged anew, and its energy is taken against the layer alone, as its own search arranged it, which needn't be the lowest way. What is added can squeeze the spectators into the rest of a small cell, which can cost more than on a wide face at this coverage. Only a metal atom that is added, bare or in a complex, may bond to spectators, and not if one of its ligands is their like. Any other bond to one counts as another species, and so as another step. Whether such a layer would form, or last at a process's temperature, isn't tested here. Each reactant and product is at its lowest found, in a cell of its own with the whole layer. But TiBr4* was sought by landing the free molecule, so a lower form may lie behind a barrier. A path may pass through such a form, and the values still count from the given one.", "the_layer_alone_in_rev-vdW-DF2": {"copies_by_their_bonds": {"Br to 1 Si and 1 Ti": 5, "Br to 1 Si": 4, "Br to 1 Si and 2 Ti": 2, "Br to 2 Si and 1 Ti": 1}, "it_rebuilds_the_face": "It moves atoms of the slab by up to about 1.8 Å."}, "search": "The learned potential PET-MAD began 36 scans and 80 guesses with the bonds half made, tried tops in 64 further arrangements of the spectators, and refined the lowest. DFT tried 1 of its lowest paths, and a lower one may exist. Moves between sites, of the spectators too, are taken to be faster than the step.", "known_errors": ["Against 15 barriers of small molecules on Ru, Rh, Ir and NiAl, derived from measurements (three are those of functionals that match molecular beams, one of them RPBE), the mean absolute error was 0.41 eV (46% of the mean size) in rev-vdW-DF2, 0.50 (55%) in r²SCAN+rVV10, 0.35 (39%) in optB88-vdW and 0.16 (18%) in RPBE. On average rev-vdW-DF2 put the 7 from the gas 0.56 eV (77%) too low, the 5 splittings on the surface 0.29 eV (31%) too low and the 3 recombinations 0.28 eV (22%) too high. In rev-vdW-DF2, 29 differences between them of over 0.2 eV (0.87 on average) were 58% off, and 86% had the right sign. So rev-vdW-DF2 missed our pass mark (0.2 eV and 25%, with differences under 50% off and 85% right in sign). RPBE met it. Trends between faces are barely tested. No measured case had a halogen, a precursor or a large ligand, or was on Mo or a silicide.", "In all 26 whole reactions that were checked against tabulated enthalpies (of metal halides, carbonyls and RuO₄), all four methods put the way from the gaseous precursor to the film too far uphill, by a mean 1.6 to 1.9 eV a molecule (47% to 57% of the mean size). Their spread doesn't show this error, and how it's shared among the steps is unknown.", "That check is of clean faces. Among spectators only two values were checked, water's binding among O on Ru and CO's barrier to burning among O on Rh (with 0.44 of a layer, against the measured 0.5), and the mean absolute error was 0.18 eV (20% of the mean size) in rev-vdW-DF2, 0.33 (37%) in r²SCAN+rVV10, 0.18 (21%) in optB88-vdW and 0.27 (30%) in RPBE. These are too few for a pass.", "A lower arrangement may exist. A fragment that is no step's reactant has seldom had such a start.", "Of 161 random states and tops on covered faces, a search twice as long from another seed found one lower by over 0.1 eV for 29 (18%), by 1.12 eV at most, and only a higher one for 25. It found one for 1 of the 2 that had none.", "In 14 random cases with no spin in the narrower cells, VASP's r²SCAN+rVV10 gave the saddles' heights over their two ends within 0.008 eV of this program's on average (1.0% of their mean size), and 0.04 eV at worst."], "outcome": "The top is a saddle that was converged on DFT's forces, with a negative curvature along its mode. DFT relaxations from its two sides gave the structures before and after it. Those could stop at 0.05 eV/Å, so either may be a shelf and no true minimum. It's the highest point of a path of several stages, not all of which DFT followed. The reactants are still whole on both sides of this saddle, so it only changes how they're bound. A further search went on from there towards the products, and its top lies 0.15 eV lower in rev-vdW-DF2, though that is no converged saddle.", "top_above_the_reactants_eV": {"covered": {"rev-vdW-DF2": 2.68, "r²SCAN+rVV10": 2.8, "optB88-vdW": 2.8, "RPBE": 3.85, "range": "1.17 eV, 39% of their mean size (0.12 eV without RPBE)"}, "clean": {"rev-vdW-DF2": 0.22, "r²SCAN+rVV10": 0.26, "optB88-vdW": 0.23, "RPBE": 0.14}}, "top_above_the_free_molecule_eV": {"covered": {"rev-vdW-DF2": 2.22, "r²SCAN+rVV10": 2.31, "optB88-vdW": 2.16, "RPBE": 4.11, "range": "1.95 eV, 72% of their mean size (0.15 eV without RPBE)", "signs": "agree"}, "clean": {"rev-vdW-DF2": -0.77, "r²SCAN+rVV10": -0.71, "optB88-vdW": -0.75, "RPBE": 0.68}}, "rise_of_the_top_from_the_clean_face_eV": {"rev-vdW-DF2": 2.99, "r²SCAN+rVV10": 3.02, "optB88-vdW": 2.91, "RPBE": 3.43, "range": "0.52 eV, 17% of their mean size (0.11 eV without RPBE)", "signs": "agree"}, "rates": {"about": "By transition-state theory, at kT/h over the highest in free energy of the top and the two sides, with no tunnelling, diffusion or count of equivalent paths. Where two fragments meet, a constant is per site, and is to be multiplied by both coverages. The adsorbate's atoms vibrate harmonically on a rigid slab, with imaginary modes and those under 50 cm⁻¹ raised to that, which understates the entropy of what is loosely bound. They leave out the layer's own vibrations and the entropy of its arrangements. The products apart have no energy here, so no rise to them is counted.", "°C": [200, 300, 400], "forward": {"rev-vdW-DF2_zero_point_change_to_the_top_eV": -0.01, "rev-vdW-DF2_prefactor_over_the_top_at_300_°C_per_s": "8.7e+11", "log10_rate_constant_per_s": {"rev-vdW-DF2": [-16.5, -11.6, -8.1], "r²SCAN+rVV10": [-17.8, -12.6, -8.9], "optB88-vdW": [-17.9, -12.6, -9.0], "RPBE": [-29.0, -21.8, -16.8], "range": [12.5, 10.2, 8.7], "range_without_RPBE": [1.4, 1.0, 0.9]}}, "from_the_gas": {"about": "Of an ideal gas that is trapped at every collision, and then either leaves or takes this step, on 15 sites a nm². It assumes a free way to where the path begins, which may be a ready hole in the layer, so the real chance may be orders of magnitude lower.", "collisions_per_site_and_s_at_10_Pa": [4200.0, 3800.0, 3500.0], "log10_chance_per_collision_if_the_way_in_is_free": {"rev-vdW-DF2": [-29.0, -24.7, -21.6], "r²SCAN+rVV10": [-30.0, -25.5, -22.3], "optB88-vdW": [-28.4, -24.2, -21.2], "RPBE": [-49.2, -41.4, -35.8], "range": [20.8, 17.2, 14.6], "range_without_RPBE": [1.6, 1.3, 1.1]}}}, "in_rev-vdW-DF2": {"apart": {"TiBr4*": "it lies clear of the slab", "Br*": "Br to 1 Si and 2 Ti"}, "along_the_path": {"before": {"eV_against_the_top_on_the_structures_mesh": -1.56, "parting_Ti1–Br4_Å": 2.34, "bonded": "it lies clear of the slab"}, "top": {"eV_against_the_top_on_the_structures_mesh": 0.0, "parting_Ti1–Br4_Å": 2.45, "bonded": "Br to 1 Ti"}, "after": {"eV_against_the_top_on_the_structures_mesh": -0.28, "parting_Ti1–Br4_Å": 2.65, "bonded": "Ti to 1 Si; Br to 1 Ti"}}, "at_the_top": {"bonds_to_the_slab_Å": {"Br4–Ti(s)": [2.87]}, "own_bonds_Å": {"Ti1–Br2": 2.36, "Ti1–Br3": 2.33, "Ti1–Br4": 2.45, "Ti1–Br5": 2.33}, "bader_charge_e": -0.15, "bader_charges_e": {"Ti1": 1.7, "Br2": -0.47, "Br3": -0.41, "Br4": -0.55, "Br5": -0.42}, "work_function_eV": {"the_layer_alone": 5.2, "with_it": 5.23}, "wavenumbers_cm-1": "33i 20 30 33 55 58 79 84 85 98 112 185 317 349 367", "to_the_nearest_spectators_Å": ["Br4–Br(l) 3.28", "Br4–Br(l) 3.28", "Br4–Br(l) 3.54"], "structure_Å": "Ti1 0.00 0.00 3.03; Br2 -0.59 2.26 3.34; Br3 -1.28 -1.13 4.61; Br4 -0.20 -1.56 1.15; Br5 2.22 -0.15 3.70; Ti(s) -0.94 -1.84 -1.61; Br(l) -3.09 -2.89 1.97; Br(l) 2.68 -0.49 0.01; Br(l) 2.64 -3.46 2.02"}}, "notes": ["TiBr4* is bound differently on the clean face (Ti to 2 Si and 1 Ti; Br to 1 Ti (×2)), so the two faces' values are of unlike states.", "The two faces' tops are bound in unlike ways, so their difference includes a change of path.", "In RPBE the reactant lies above the free molecule at this structure, so barriers and rates from that state mean little there."], "doubts": ["Some of these results are doubtful; see the notes after them."], "notes_on_the_results": {"doubts": ["TiBr4*, with the layer, moves an atom of the slab by about 1.75 Å, so it doesn't simply lie on the face as that was cut.", "On PET-MAD 10 of 56 starts of TiBr4* broke up, so it may split where it reaches the slab, as most of those starts put it in a ready hole in the layer. Its state is only the lowest that stayed whole.", "In rev-vdW-DF2 1 of 5 starts of TiBr4* on the clean face didn't stay as they were. The lowest of those became TiBr3* + Br*, 0.01 eV below the given state, which may be short-lived.", "Br*, with the layer, moves an atom of the slab by about 2.04 Å, so it doesn't simply lie on the face as that was cut.", "The top, with the layer, moves an atom of the slab by about 2.07 Å, so it doesn't simply lie on the face as that was cut.", "The layer itself may not last. In rev-vdW-DF2 a structure of it in which one of the slab's atoms left its site lay 0.65 eV lower, and was set aside."]}, "run_times": ["a search for a fragment's layers with the learned potential PET-MAD (96 atoms): 2,700 s on 16 vCPUs (AMD EPYC).", "anneals by molecular dynamics, and relaxations with a learned potential, and not DFT (84 atoms): 110 s on one shared H100.", "relaxations with a learned potential, and not DFT (84 atoms): 3 s on one shared H100.", "rev-vdW-DF2 relaxation of a slab in our DFT code, 5 runs (84 atoms): 79 to 276 s each on 16 vCPUs (AMD EPYC, Intel Xeon).", "rev-vdW-DF2 single point on a slab in our DFT code, with a search for lower electronic states, 4 runs (84 to 89 atoms): 42 to 469 s each on 16 vCPUs (AMD EPYC, Intel Xeon).", "a search for a fragment's poses with the learned potential PET-MAD (77 atoms): 675 s on 16 vCPUs (AMD EPYC).", "a search for a step's saddles with the learned potential PET-MAD, 3 runs (77 to 89 atoms): 1,013 to 1,508 s each on 16 vCPUs (AMD EPYC).", "a search for a fragment's poses among spectators with the learned potential PET-MAD (89 atoms): 488 s on 16 vCPUs (AMD EPYC).", "rev-vdW-DF2 search for a saddle and its ends in our DFT code, with the learned potential PET-MAD choosing the steps, 2 runs (89 atoms): 1,622 to 3,916 s each on 16 vCPUs (AMD EPYC, Intel Xeon).", "r²SCAN+rVV10 single point on a slab in our DFT code, with a search for lower electronic states, 2 runs (84 to 89 atoms): 141 to 465 s each on 16 vCPUs (AMD EPYC, Intel Xeon).", "optB88-vdW single point on a slab in our DFT code, with a search for lower electronic states, 2 runs (84 to 89 atoms): 57 to 206 s each on 16 vCPUs (Intel Xeon).", "RPBE single point on a slab in our DFT code, with a search for lower electronic states, 2 runs (84 to 89 atoms): 35 to 57 s each on 16 vCPUs (AMD EPYC, Intel Xeon).", "rev-vdW-DF2 force constants of an adsorbate by finite differences in our DFT code (89 atoms): 451 s on 16 vCPUs (AMD EPYC)."]}